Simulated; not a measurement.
{"formula": "Fe2Se", "space_group": "Cmcm", "property": "magnetic ground state among collinear orders", "method": {"name": "r²SCAN+rVV10", "program": "dft", "known_error": "On metals of V to Ni other than oxides and halides in our tests, it told rightly whether a magnet has a net moment or is an antiferromagnet in 82 of 96, made strong magnets' net moments 14% too large on average, and gave moments to 13 of 22 that have no magnetic order. Its competing phases and elements may have used any of our builds. Put on one zero, their energies agreed within 0.13 meV per atom in nine of ten, but about one magnetic run in fifty ended in another state."}, "notes": ["The moments are spins alone, and a site's is that within a sphere whose radius is about 0.4 of its atom's shortest bond.", "A label such as Fe1 counts that element's sites, in the structure's order.", "Plain r²SCAN's moments in the antiferromagnetic metals that we tested were about right where the measured ones are large, but 1 to 2 μB too high where those are about 2 μB or less. Plain r²SCAN also gives moments, small or large, to many metals that have no magnetic order.", "r²SCAN puts the magnetic metals Cr, Fe and Co too low in energy beside many of their compounds, so this crystal's energy above the hull may be too high."], "caution": "Some of these results are doubtful; see the notes after them.", "values": {"magnetic_order": "antiferromagnetic", "kind_of_order_is_decided_in_this_method": false, "net_moment_μB_per_formula_unit": 0.0, "site_moments_μB": {"Fe1": [3.16, -3.16], "Fe2": [2.68, -2.68]}, "list_of_orders": [{"order": "the ground state's order (spins opposed in none of the Fe2–Fe2 pairs at 2.47 Å, none of the Fe1–Fe2 pairs at 2.52 Å, none of the Fe1–Fe1 pairs at 2.64 Å and 1/3 of the Fe1–Fe2 pairs at 6.11 Å)", "energy_meV_per_magnetic_atom": -1.3}, {"order": "parallel spins", "energy_meV_per_magnetic_atom": 0}, {"order": "spins opposed in none of the Fe2–Fe2 pairs at 2.47 Å, half of the Fe1–Fe2 pairs at 2.52 Å, none of the Fe1–Fe1 pairs at 2.64 Å and half of the Fe1–Fe2 pairs at 6.11 Å", "energy_meV_per_magnetic_atom": 114}, {"order": "spins opposed in all of the Fe2–Fe2 pairs at 2.47 Å, half of the Fe1–Fe2 pairs at 2.52 Å, none of the Fe1–Fe1 pairs at 2.64 Å and 2/3 of the Fe1–Fe2 pairs at 6.11 Å", "energy_meV_per_magnetic_atom": 154}]}, "structure": {"cell": {"a": 3.867, "b": 16.202, "c": 3.213}, "sites": [["Fe", "4c", 0, 0.0654, 0.25], ["Fe", "4c", 0, 0.4427, 0.25], ["Se", "4c", 0, 0.6666, 0.25]], "relaxed_in": "r²SCAN+rVV10", "starting_structure": "a calculated one from the Alexandria database"}, "ground_state": {"method": "r²SCAN+rVV10", "program": "dft", "energy_above_hull_meV_per_atom": 123}, "notes_on_the_results": {"notes": ["By their coarse meshes of k-points, the list's energies can be several meV off.", "The magnetic order is undecided, since the lowest states are too close to rank with confidence. One of them has a net moment of 5.8 μB per formula unit, and the values are for another. Spins are parallel out to 6.02 Å, and opposed in all of the Fe1–Fe2 pairs at 6.11 Å and in none at 6.13 Å. The spins form (010) layers 2.0 to 6.1 Å apart, two up and two down.", "This is the lowest state found from 28 collinear starts. The list's distances and energies, per Fe, are from rougher runs with fewer k-points, on the structure relaxed from parallel spins. With the two compared states relaxed and with the full k-points, this state lies 1.1 meV per Fe below parallel spins. The list leaves out further states, from +115 up."]}}